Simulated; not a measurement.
{"formula": "Cu3VTe3S", "space_group": "R3m", "property": "Bader charges", "method": {"name": "r²SCAN, with Bader's analysis of the density", "program": "our DFT code", "known_error": "In our tests on over 100 crystals, our DFT code's and VASP's mean charges of an element differed by 0.01 e in the median, and by about 0.3 e at most, in perchlorates, where our DFT code's match a calculation with all the electrons."}, "notes": ["A Bader charge is not an oxidation state: in a salt it's usually smaller, and in an alloy it also counts how the atoms share the space.", "Our own script averages the atoms' charges, and gives any maximum of the density on a bond between two like atoms of a non-metal or metalloid to those atoms.", "The values leave out spin–orbit coupling.", "The remaining notes are on the crystal's structure and ground state.", "r²SCAN puts Cu's and Ag's filled d levels too high, so such a compound's gap is typically 0.6 to 1.1 eV too narrow, and can close."], "values": {"mean_charges_e": {"Cu": 0.26, "V": 1.24, "Te": -0.41, "S": -0.81}, "mean_basin_volumes_Å3": {"Cu": 15.5, "V": 11.0, "Te": 36.3, "S": 26.7}}, "structure": {"cell": {"a": 8.055, "c": 10.308}, "sites": [["Cu", "9b", 0.1599, 0.8401, 0], ["V", "3a", 0, 0, 0.1677], ["Te", "9b", 0.1727, 0.8273, 0.2496], ["S", "3a", 0, 0, 0.9538]], "relaxed_in": "r²SCAN", "starting_structure": "a calculated one, made by putting other elements into a structure from the Materials Project or the Crystallography Open Database and relaxing it with the learned potential PET-OMat"}, "ground_state": {"method": "r²SCAN", "program": "our DFT code", "energy_above_hull_meV_per_atom": 3, "magnetic_order": "none"}, "run_times": {"this_property": ["Our DFT code, r²SCAN single point with Bader charges (8 atoms, 200 k-points): 26 s on 4 vCPUs (AMD EPYC)."]}}